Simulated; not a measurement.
{"formula": "Y2SbSe", "space_group": "Pmmn", "property": "Bader charges", "method": {"name": "r²SCAN+rVV10, with Bader's analysis of the density", "program": "our DFT code", "known_error": "In our tests on over 100 crystals, our DFT code's and VASP's mean charges of an element differed by 0.01 e in the median, and by about 0.3 e at most, in perchlorates, where our DFT code's match a calculation with all the electrons."}, "notes": ["A Bader charge is not an oxidation state: in a salt it's usually smaller, and in an alloy it also counts how the atoms share the space.", "Our own script averages the atoms' charges, and gives any maximum of the density on a bond between two like atoms of a non-metal or metalloid to those atoms.", "Electrons between the atoms, as in an electride, count as an atom's unless the density has a maximum there.", "The values leave out spin–orbit coupling."], "values": {"mean_charges_e": {"Y": 1.72, "Sb": -1.84, "Se": -1.6}, "mean_basin_volumes_Å3": {"Y": 16.5, "Sb": 40.1, "Se": 33.3}}, "structure": {"origin_choice": 2, "cell": {"a": 4.219, "b": 5.986, "c": 8.43}, "sites": [["Y", "2a", 0.25, 0.25, 0.1169], ["Y", "2a", 0.25, 0.25, 0.6333], ["Sb", "2b", 0.25, 0.75, 0.6274], ["Se", "2b", 0.25, 0.75, 0.1217]], "relaxed_in": "r²SCAN+rVV10", "starting_structure": "a calculated one from the Alexandria database"}, "ground_state": {"method": "r²SCAN+rVV10", "program": "our DFT code", "energy_above_hull_meV_per_atom": 9, "magnetic_order": "none"}, "run_times": {"this_property": ["Our DFT code, r²SCAN+rVV10 single point with Bader charges (8 atoms, 420 k-points): 9 s on 16 vCPUs (AMD EPYC)."]}}